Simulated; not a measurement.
{"formula": "NdSbTe", "space_group": "P4/nmm", "property": "relaxed structure and formation energy", "method": {"name": "r²SCAN+rVV10", "program": "our DFT code", "known_error": "On compounds with a large volume per atom in our tests, it missed measured formation enthalpies by 0.06 eV per atom and volumes by 1.7% on average. Its competing phases and elements may have used any of our builds. Put on one zero, their energies agreed within 0.13 meV per atom in nine of ten, but about one magnetic run in fifty ended in another state."}, "notes": ["A learned potential took the relaxation's first steps, and DFT finished it. No distortion of lower symmetry was looked for, except any that an order of spins or orbitals brings, so the crystal may be unstable against one.", "The values with spin–orbit coupling rest on a further run, with no atom moved. All the others leave it out. The coupling's change in the states at the Fermi level is from a coarse mesh of k-points, which in our tests left it up to 0.06 per eV per atom off.", "The hull is built from a list of measured and predicted phases of these elements, in the same method. Most of those were relaxed by a learned potential and then loosely by DFT, which in a few left the potential's cell as it was.", "The states at the Fermi level are averaged over about 0.1 eV.", "The formation energy is relative to double hcp Nd, rhombohedral Sb and trigonal Te.", "Our list of phases has no other structure of this formula, so none was compared.", "Nd is calculated as trivalent, with its 4f electrons held in the core, so their moment and levels are left out. Its PAW file is pslibrary's, regenerated with an added f projector that was set by agreement with VASP.", "Holding 4f in the core leaves false steps in formation energy from one lanthanide to the next. The energy above the hull mostly cancels these steps. A frozen 4f shell overstates the lanthanides' contraction. In our r²SCAN tests against measured cells, insulators' volumes were typically 2% too large with Pr or Nd and 1 to 2% too small with Dy to Tm, against 0.5% too large with Y, La or Lu.", "Its values with spin–orbit coupling are our DFT code's without it, plus the changes that VASP finds in r²SCAN, since our DFT code can't add it with our PAW files that hold 4f electrons in the core."], "values": {"formation_energy_eV_per_atom": -1.405, "energy_above_hull_meV_per_atom": 0, "band_gap_eV": 0.0, "states_at_fermi_level_per_eV_per_atom": 0.19, "unenhanced_sommerfeld_coefficient_mJ_per_K2_per_mol_of_atoms": 0.44, "density_g_per_cm3": 7.34, "volume_Å3_per_atom": 29.7, "magnetic_order_without_4f_moments": "none", "formation_energy_with_spin_orbit_eV_per_atom": -1.398, "band_gap_with_spin_orbit_eV": 0.0, "states_at_fermi_level_with_spin_orbit_per_eV_per_atom": 0.17, "dimensions_of_bonding": 3, "is_polar": false, "nearest_neighbours_Å": {"Sb–Sb": 3.05, "Nd–Te": 3.2}, "neighbours": {"Nd": "5 Te (4 at 3.20 and 1 at 3.32 Å) and 4 Sb at 3.41 Å", "Sb": "4 Sb at 3.05 Å and 4 Nd at 3.41 Å", "Te": "5 Nd (4 at 3.20 and 1 at 3.32 Å) [TeNd₅ square pyramid]"}, "lowest_mixture_of_other_formulas": [{"formula": "Nd2Te3", "space_group": "Pnma", "share_of_atoms": 0.556, "formation_energy_eV_per_atom": -1.743, "structure_is_from": "the Materials Project"}, {"formula": "Nd2Sb5", "space_group": "P2_1/m", "share_of_atoms": 0.389, "formation_energy_eV_per_atom": -0.842, "structure_is_by_analogy": true}, {"formula": "Sb", "share_of_atoms": 0.056}], "energy_above_that_mixture_meV_per_atom": -109}, "structure": {"origin_choice": 2, "cell": {"a": 4.32, "c": 9.549}, "sites": [["Nd", "2c", 0.25, 0.25, 0.2757], ["Sb", "2a", 0.75, 0.25, 0], ["Te", "2c", 0.25, 0.25, 0.6234]], "relaxed_in": "r²SCAN+rVV10", "before_relaxation": {"source": "a calculated one from the Materials Project", "space_group": "P4/nmm", "origin_choice": 2, "cell": {"a": 4.343, "c": 9.599}, "sites": [["Nd", "2c", 0.25, 0.25, 0.2747], ["Sb", "2a", 0.75, 0.25, 0], ["Te", "2c", 0.25, 0.25, 0.6247]]}}, "measured": ["The measured magnetic order is antiferromagnetic, at 1.72 K, by magnetometry, on a single crystal (Regmi et al., arXiv:2210.00163, 2022). The calculation holds the 4f electrons of Nd in the core, and so leaves out their moments.", "The measured effective moment of the f ion is 3.57 μB, along c, fitted above 50 K, from a Curie–Weiss fit, on a single crystal (Regmi et al., arXiv:2210.00163, 2022).", "The measured heat capacity is about 24.67 J/(K·mol of atoms), near room temperature, by relaxation calorimetry (Regmi et al., arXiv:2210.00163, 2022).", "A real order can be non-collinear, or repeat over a longer distance than any of the few arrangements that are calculated."], "notes_on_the_results": {"notes": ["Through its 5 Te, Nd shares edges with 8 Nd, and corners with 4 Nd (Nd–Te–Nd 145°). That count leaves out Sb.", "The relaxed crystal is itself among the listed phases, one from the Materials Project, and the Materials Project or the COD lists a sample in its space group.", "No moments survive from a start with parallel spins.", "It has no gap, as the valence and conduction bands overlap, by at least 0.33 eV.", "In VASP's r²SCAN it has no gap with spin–orbit coupling, as the valence and conduction bands overlap by at least 0.30 eV. Without it there is none, as they overlap by at least 0.33 eV. The two overlaps come from different k-points, so a change in them needn't all be the coupling's."]}, "run_times": {"relaxation_and_ground_state": ["Our DFT code, r²SCAN+rVV10 single point, 5 runs (6 atoms): from 6 s (64 k-points, spin-polarised, light settings) to 10 s (216 k-points) on 4 vCPUs, summing to 43 s.", "Our DFT code, r²SCAN+rVV10 relaxation (6 atoms, 216 k-points, 5 steps): 20 s on 4 vCPUs (AMD EPYC).", "Our DFT code, r²SCAN+rVV10 single point with band energies, 3 runs (6 atoms, 128 k-points): from 13 s (bands at 92 k-points) to 13 s (bands at 42 k-points) on 4 vCPUs (AMD EPYC), summing to 39 s.", "Our DFT code, r²SCAN+rVV10 single point with band energies (6 atoms, 128 k-points, bands at 406 k-points): 10 s on 16 vCPUs (AMD EPYC)."]}}